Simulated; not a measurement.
{"series": "The ions of Mo(OAc)ₙ, in the gas", "what_changes": "the number of OAc ligands, n", "about": "These values are gathered from the members' own records, and the series may have further members that aren't given here. A pair of members is compared in the methods that have both. The methods disagree on it if two put it in opposite orders, each by more than any stated margin, and it's otherwise too close to tell if one is within that margin. Signs are counted likewise. A percentage is null where the mean size is within the margin. Agreement between methods doesn't show that they're right.", "quantities": [{"quantity": "the vertical ionisation energy, in eV", "methods_and_checks": ["Single points in PySCF, in a triple-zeta basis with diffuse functions (quadruple zeta for CCSD(T)), on ωB97X-D3(BJ) structures, with a shared spin–orbit shift and, unless the value is vertical, zero-point energy. A member may never have been made. The check that follows covers only the members that are marked as within it. On 24 measured vertical ionisation energies of transition metals' compounds (d⁰ and d¹⁰ halides and oxides, metallocenes and two carbonyls), ωB97M-V is off by a mean of 0.22 eV (2.3%), which passes the limit of 5% that was set beforehand, as do its trends."], "members": [{"member": "Mo(OAc)2", "ωB97M-V": 7.96, "PBE0-D3(BJ)": 8.04, "r²SCAN-D4": 8.07, "B2GP-PLYP-D3(BJ)": 8.07}, {"member": "Mo(OAc)3", "ωB97M-V": 8.12, "PBE0-D3(BJ)": 7.99, "r²SCAN-D4": 7.77, "B2GP-PLYP-D3(BJ)": 8.03}], "agreement": {"margin": 0.05, "all methods": {"on_each_member's_sign": {"agree": 2, "disagree": 0}, "on_each_pair's_order": {"agree": 0, "disagree": 1}}, "PBE0-D3(BJ) against ωB97M-V": {"on_each_member's_sign": {"agree": 2, "disagree": 0}, "on_each_pair's_order": {"agree": 0, "disagree": 0, "too_close_to_tell": 1}, "mean_difference": -0.025, "mean_absolute_difference_as_percent_of_the_mean_size": 1.3, "mean_absolute_difference_in_changes_between_members_as_percent_of_their_mean_size": 131.2}, "r²SCAN-D4 against ωB97M-V": {"on_each_member's_sign": {"agree": 2, "disagree": 0}, "on_each_pair's_order": {"agree": 0, "disagree": 1}, "mean_difference": -0.12, "mean_absolute_difference_as_percent_of_the_mean_size": 2.9, "mean_absolute_difference_in_changes_between_members_as_percent_of_their_mean_size": 287.5}, "B2GP-PLYP-D3(BJ) against ωB97M-V": {"on_each_member's_sign": {"agree": 2, "disagree": 0}, "on_each_pair's_order": {"agree": 0, "disagree": 0, "too_close_to_tell": 1}, "mean_difference": 0.01, "mean_absolute_difference_as_percent_of_the_mean_size": 1.2, "mean_absolute_difference_in_changes_between_members_as_percent_of_their_mean_size": 125.0}}}, {"quantity": "the adiabatic ionisation energy, in eV", "methods_and_checks": ["Single points in PySCF, in a triple-zeta basis with diffuse functions (quadruple zeta for CCSD(T)), on ωB97X-D3(BJ) structures, with a shared spin–orbit shift and, unless the value is vertical, zero-point energy. A member may never have been made. Each ion has the lowest form that any start reached. Other isomers weren't searched for, and may lie lower. The check that follows covers only the members that are marked as within it. On 23 measured adiabatic ionisation energies of transition metals' compounds (small oxides, carbonyls, Cp compounds and three monofluorides), ωB97M-V is off by a mean of 0.22 eV (2.9%), which passes the limit of 5% that was set beforehand, as do its trends."], "members": [{"member": "Mo(OAc)2", "ωB97M-V": 7.28, "PBE0-D3(BJ)": 7.23, "r²SCAN-D4": 7.13, "B2GP-PLYP-D3(BJ)": 7.29}, {"member": "Mo(OAc)3", "ωB97M-V": 7.25, "PBE0-D3(BJ)": 7.12, "r²SCAN-D4": 6.96, "B2GP-PLYP-D3(BJ)": 7.17}], "agreement": {"margin": 0.05, "all methods": {"on_each_member's_sign": {"agree": 2, "disagree": 0}, "on_each_pair's_order": {"agree": 0, "disagree": 0, "too_close_to_tell": 1}}, "PBE0-D3(BJ) against ωB97M-V": {"on_each_member's_sign": {"agree": 2, "disagree": 0}, "on_each_pair's_order": {"agree": 0, "disagree": 0, "too_close_to_tell": 1}, "mean_difference": -0.09, "mean_absolute_difference_as_percent_of_the_mean_size": 1.2, "mean_absolute_difference_in_changes_between_members_as_percent_of_their_mean_size": null}, "r²SCAN-D4 against ωB97M-V": {"on_each_member's_sign": {"agree": 2, "disagree": 0}, "on_each_pair's_order": {"agree": 0, "disagree": 0, "too_close_to_tell": 1}, "mean_difference": -0.22, "mean_absolute_difference_as_percent_of_the_mean_size": 3.0, "mean_absolute_difference_in_changes_between_members_as_percent_of_their_mean_size": null}, "B2GP-PLYP-D3(BJ) against ωB97M-V": {"on_each_member's_sign": {"agree": 2, "disagree": 0}, "on_each_pair's_order": {"agree": 0, "disagree": 0, "too_close_to_tell": 1}, "mean_difference": -0.035, "mean_absolute_difference_as_percent_of_the_mean_size": 0.6, "mean_absolute_difference_in_changes_between_members_as_percent_of_their_mean_size": null}}}, {"quantity": "the adiabatic electron affinity, in eV", "methods_and_checks": ["Single points in PySCF, in a triple-zeta basis with diffuse functions (quadruple zeta for CCSD(T)), on ωB97X-D3(BJ) structures, with a shared spin–orbit shift and, unless the value is vertical, zero-point energy. A member may never have been made. Each ion has the lowest form that any start reached. Other isomers weren't searched for, and may lie lower. The check that follows covers only the members that are marked as within it. On 36 measured adiabatic electron affinities of transition metals' compounds (mostly oxides and carbonyls, with only two halides), ωB97M-V is off by a mean of 0.20 eV (9.8%), which passes the limit of 12% that was set beforehand, as do its trends."], "members": [{"member": "Mo(OAc)2", "note": "The methods disagree on the spin of Mo(OAc)2⁻: the quartet is lower in ωB97M-V, by up to 0.11 eV. The relaxed Mo(OAc)2⁻ is taken as the sextet in every method.", "ωB97M-V": 0.24, "PBE0-D3(BJ)": 0.33, "r²SCAN-D4": 0.34, "B2GP-PLYP-D3(BJ)": 0.27}, {"member": "Mo(OAc)3", "ωB97M-V": 0.68, "PBE0-D3(BJ)": 0.73, "r²SCAN-D4": 0.59, "B2GP-PLYP-D3(BJ)": 0.74}], "agreement": {"margin": 0.05, "all methods": {"on_each_member's_sign": {"agree": 2, "disagree": 0}, "on_each_pair's_order": {"agree": 1, "disagree": 0}}, "PBE0-D3(BJ) against ωB97M-V": {"on_each_member's_sign": {"agree": 2, "disagree": 0}, "on_each_pair's_order": {"agree": 1, "disagree": 0}, "mean_difference": 0.07, "mean_absolute_difference_as_percent_of_the_mean_size": 15.2, "mean_absolute_difference_in_changes_between_members_as_percent_of_their_mean_size": 9.1}, "r²SCAN-D4 against ωB97M-V": {"on_each_member's_sign": {"agree": 2, "disagree": 0}, "on_each_pair's_order": {"agree": 1, "disagree": 0}, "mean_difference": 0.005, "mean_absolute_difference_as_percent_of_the_mean_size": 20.7, "mean_absolute_difference_in_changes_between_members_as_percent_of_their_mean_size": 43.2}, "B2GP-PLYP-D3(BJ) against ωB97M-V": {"on_each_member's_sign": {"agree": 2, "disagree": 0}, "on_each_pair's_order": {"agree": 1, "disagree": 0}, "mean_difference": 0.045, "mean_absolute_difference_as_percent_of_the_mean_size": 9.8, "mean_absolute_difference_in_changes_between_members_as_percent_of_their_mean_size": 6.8}}}, {"quantity": "the peak of the total cross section for ionisation by electrons, in Å²", "methods_and_checks": ["The binary-encounter-Bethe (BEB) model, on PySCF's Hartree–Fock orbitals with its threshold moved to DFT's ionisation energy, or on G₀W₀'s levels from ωB97X-D3(BJ). Both have core potentials beyond Ne. On 1 measured peak cross section of a transition metal's compound, BEB on Hartree–Fock's levels is off by 0.30 Å² (2.0%), but that is too few to judge."], "members": [{"member": "Mo(OAc)2", "BEB on Hartree–Fock's levels": 18.0, "BEB on G₀W₀'s levels": 21.5}, {"member": "Mo(OAc)3", "BEB on Hartree–Fock's levels": 24.0, "BEB on G₀W₀'s levels": 29.0}], "agreement": {"BEB on G₀W₀'s levels against BEB on Hartree–Fock's levels": {"on_each_member's_sign": {"agree": 2, "disagree": 0}, "on_each_pair's_order": {"agree": 1, "disagree": 0}, "mean_difference": 4.25, "mean_absolute_difference_as_percent_of_the_mean_size": 20.2, "mean_absolute_difference_in_changes_between_members_as_percent_of_their_mean_size": 25.0}}}, {"quantity": "the mean static electronic polarisability, in Å³", "methods_and_checks": ["ωB97M-V without its VV10 term, in PySCF, with all electrons in x2c-TZVPPall and diffuse functions. The polarisability is the electronic part alone, from the dipole in small static fields. The check that follows covers only the members that are marked as within it. On 16 measured polarisabilities (of hydrides, halides, three metallocenes and OsO4), ωB97M-V is off by a mean of 0.31 Å³ (3.6%), which passes the limit of 6% that was set beforehand, as do its trends."], "members": [{"member": "Mo(OAc)2", "ωB97M-V": 14.4}, {"member": "Mo(OAc)3", "ωB97M-V": 18.5}]}]}